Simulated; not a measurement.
{"formula": "VCoRuRh", "space_group": "Pmmm", "property": "magnetic ground state among collinear orders", "method": {"name": "r²SCAN", "program": "dft", "known_error": "On metals of V to Ni other than oxides and halides in our tests, it told rightly whether a magnet has a net moment or is an antiferromagnet in 82 of 96, made strong magnets' net moments 14% too large on average, and gave moments to 13 of 22 that have no magnetic order. Its competing phases and elements may have used any of our builds. Put on one zero, their energies agreed within 0.13 meV per atom in nine of ten, but about one magnetic run in fifty ended in another state."}, "notes": ["The moments are spins alone, and a site's is that within a sphere whose radius is about 0.4 of its atom's shortest bond.", "r²SCAN puts the magnetic metals Cr, Fe and Co too low in energy beside many of their compounds, so one that has been made can seem unstable, most of all where that element is among its competing phases.", "Plain r²SCAN's moments in the antiferromagnetic metals that we tested were about right where the measured ones are large, but 1 to 2 μB too high where those are about 2 μB or less. Plain r²SCAN also gives moments, small or large, to many metals that have no magnetic order."], "caution": "Some of these results are doubtful; see the notes after them.", "values": {"magnetic_order": "antiferromagnetic", "kind_of_order_is_decided_in_this_method": true, "net_moment_μB_per_formula_unit": 0.0, "site_moments_μB": {"Co": [1.48, -1.48], "Ru": [0.25, -0.25]}, "list_of_orders": [{"order": "the ground state's order (spins opposed in none of the Co–Co pairs at 3.57 Å, none at 3.76 Å and all at 3.81 Å)", "energy_meV_per_magnetic_atom": -37}, {"order": "spins opposed in none of the Co–Co pairs at 3.57 Å, all at 3.76 Å and none at 3.81 Å", "energy_meV_per_magnetic_atom": -17.1}, {"order": "spins opposed in none of the Co–Co pairs at 3.57 Å, all at 3.76 Å and all at 3.81 Å", "energy_meV_per_magnetic_atom": -14.4}, {"order": "Co opposed to V (spins opposed in all of the Co–V pairs at 2.68 Å, none of the V–V pairs at 3.57 Å, none of the Co–Co pairs at 3.57 Å, none at 3.76 Å and none at 3.81 Å) (0.7 μB on V)", "energy_meV_per_magnetic_atom": 0}]}, "structure": {"cell": {"a": 3.545, "b": 3.793, "c": 3.779}, "sites": [["V", "1a", 0, 0, 0], ["Co", "1g", 0, 0.5, 0.5], ["Ru", "1f", 0.5, 0.5, 0], ["Rh", "1d", 0.5, 0, 0.5]], "relaxed_in": "r²SCAN", "starting_structure": "a calculated one from the Alexandria database"}, "ground_state": {"method": "r²SCAN", "program": "dft", "energy_above_hull_meV_per_atom": 81}, "notes_on_the_results": {"notes": ["By their coarse meshes of k-points, the list's energies can be several meV off.", "Spins are parallel out to 3.54 Å, and opposed in half of the Co–Co pairs at 3.79 Å and in half at 5.19 Å. The spins form alternating (010) layers, 3.8 Å apart.", "This is the lowest state found from 15 collinear starts. The list's distances and energies, per Co, are from rougher runs with fewer k-points, on the structure relaxed from parallel spins. With the two compared states relaxed and with the full k-points, this state lies 39 meV per Co below the state that parallel spins led to. Some spins of a parallel start turned over by themselves, so there is no relaxed parallel state to compare with. The list leaves out further states, from −32 up."]}}